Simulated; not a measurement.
{"series": "Ions by the loss of NH2 from SnF₄₋ₙ(NH2)ₙ, in the gas", "what_changes": "the number of F ligands that NH2 replaces, n", "about": "These values are gathered from the members' own records, and the series may have further members that aren't given here. A pair of members is compared in the methods that have both. The methods disagree on it if two put it in opposite orders, each by more than any stated margin, and it's otherwise too close to tell if one is within that margin. Signs are counted likewise. A percentage is null where the mean size is within the margin. Agreement between methods doesn't show that they're right.", "quantities": [{"quantity": "the threshold at 0 K of dissociative attachment, with the electron on what is lost, in eV", "methods_and_checks": ["A threshold is the least energy that an electron has to bring for the parts at rest, with no barrier or resonance calculated, and a negative one means that the step gives out energy. Single points in PySCF, in a triple-zeta basis with diffuse functions (quadruple zeta for CCSD(T)), on ωB97X-D3(BJ) structures, with a shared spin–orbit shift and, unless the value is vertical, zero-point energy. A member may never have been made. Each ion has the lowest form that any start reached. Other isomers weren't searched for, and may lie lower. Thresholds of attachment aren't checked against measurements."], "members": [{"member": "e⁻ + SnF3(NH2) → SnF3 + NH2⁻", "ωB97M-V": 2.43, "PBE0-D3(BJ)": 2.45, "r²SCAN-D4": 2.32, "B2GP-PLYP-D3(BJ)": 2.44, "CCSD(T)": 2.5}, {"member": "e⁻ + SnF2(NH2)2 → SnF2(NH2) + NH2⁻", "ωB97M-V": 2.42, "PBE0-D3(BJ)": 2.39, "r²SCAN-D4": 2.23, "B2GP-PLYP-D3(BJ)": 2.4, "CCSD(T)": 2.46}, {"member": "e⁻ + SnF(NH2)3 → SnF(NH2)2 + NH2⁻", "ωB97M-V": 2.45, "PBE0-D3(BJ)": 2.41, "r²SCAN-D4": 2.24, "B2GP-PLYP-D3(BJ)": 2.42, "CCSD(T)": 2.47}, {"member": "e⁻ + Sn(NH2)4 → Sn(NH2)3 + NH2⁻", "ωB97M-V": 2.47, "PBE0-D3(BJ)": 2.42, "r²SCAN-D4": 2.25, "B2GP-PLYP-D3(BJ)": 2.44, "CCSD(T)": 2.49}], "agreement": {"margin": 0.05, "all methods": {"on_each_member's_sign": {"agree": 4, "disagree": 0}, "on_each_pair's_order": {"agree": 0, "disagree": 0, "too_close_to_tell": 6}}, "PBE0-D3(BJ) against ωB97M-V": {"on_each_member's_sign": {"agree": 4, "disagree": 0}, "on_each_pair's_order": {"agree": 0, "disagree": 0, "too_close_to_tell": 6}, "mean_difference": -0.025, "mean_absolute_difference_as_percent_of_the_mean_size": 1.4, "mean_absolute_difference_in_changes_between_members_as_percent_of_their_mean_size": null}, "r²SCAN-D4 against ωB97M-V": {"on_each_member's_sign": {"agree": 4, "disagree": 0}, "on_each_pair's_order": {"agree": 0, "disagree": 0, "too_close_to_tell": 6}, "mean_difference": -0.183, "mean_absolute_difference_as_percent_of_the_mean_size": 7.5, "mean_absolute_difference_in_changes_between_members_as_percent_of_their_mean_size": null}, "B2GP-PLYP-D3(BJ) against ωB97M-V": {"on_each_member's_sign": {"agree": 4, "disagree": 0}, "on_each_pair's_order": {"agree": 0, "disagree": 0, "too_close_to_tell": 6}, "mean_difference": -0.0175, "mean_absolute_difference_as_percent_of_the_mean_size": 0.9, "mean_absolute_difference_in_changes_between_members_as_percent_of_their_mean_size": null}, "CCSD(T) against ωB97M-V": {"on_each_member's_sign": {"agree": 4, "disagree": 0}, "on_each_pair's_order": {"agree": 0, "disagree": 0, "too_close_to_tell": 6}, "mean_difference": 0.0375, "mean_absolute_difference_as_percent_of_the_mean_size": 1.5, "mean_absolute_difference_in_changes_between_members_as_percent_of_their_mean_size": null}}}, {"quantity": "the threshold at 0 K of dissociative ionisation, in eV", "methods_and_checks": ["A threshold is the least energy that an electron has to bring for the parts at rest, with no barrier or resonance calculated, and a negative one means that the step gives out energy. Single points in PySCF, in a triple-zeta basis with diffuse functions (quadruple zeta for CCSD(T)), on ωB97X-D3(BJ) structures, with a shared spin–orbit shift and, unless the value is vertical, zero-point energy. A member may never have been made. Each ion has the lowest form that any start reached. Other isomers weren't searched for, and may lie lower. The check that follows covers only the members that are marked as within it. On 16 measured thresholds of dissociative ionisation (of halomethanes, three hydrides and three carbonyls), ωB97M-V is off by a mean of 0.25 eV (2.1%), which passes the limit of 3% that was set beforehand, as do its trends."], "members": [{"member": "e⁻ + SnF3(NH2) → SnF3⁺ + NH2 + 2 e⁻", "ωB97M-V": 13.25, "PBE0-D3(BJ)": 13.15, "r²SCAN-D4": 13.06, "B2GP-PLYP-D3(BJ)": 13.25, "CCSD(T)": 13.31}, {"member": "e⁻ + SnF2(NH2)2 → SnF2(NH2)⁺ + NH2 + 2 e⁻", "note": "SnF2(NH2)⁺ keeps 1 imaginary mode, of up to 148i cm⁻¹, which pushing the atoms that way didn't remove.", "ωB97M-V": 11.87, "PBE0-D3(BJ)": 11.76, "r²SCAN-D4": 11.7, "B2GP-PLYP-D3(BJ)": 11.85, "CCSD(T)": 11.94}, {"member": "e⁻ + SnF(NH2)3 → SnF(NH2)2⁺ + NH2 + 2 e⁻", "ωB97M-V": 10.68, "PBE0-D3(BJ)": 10.55, "r²SCAN-D4": 10.51, "B2GP-PLYP-D3(BJ)": 10.64, "CCSD(T)": 10.74}, {"member": "e⁻ + Sn(NH2)4 → Sn(NH2)3⁺ + NH2 + 2 e⁻", "note": "Sn(NH2)3⁺ keeps 2 imaginary modes, of up to 77i cm⁻¹, which pushing the atoms that way didn't remove.", "ωB97M-V": 9.7, "PBE0-D3(BJ)": 9.58, "r²SCAN-D4": 9.57, "B2GP-PLYP-D3(BJ)": 9.67, "CCSD(T)": 9.8}], "agreement": {"margin": 0.05, "all methods": {"on_each_member's_sign": {"agree": 4, "disagree": 0}, "on_each_pair's_order": {"agree": 6, "disagree": 0}}, "PBE0-D3(BJ) against ωB97M-V": {"on_each_member's_sign": {"agree": 4, "disagree": 0}, "on_each_pair's_order": {"agree": 6, "disagree": 0}, "mean_difference": -0.115, "mean_absolute_difference_as_percent_of_the_mean_size": 1.0, "mean_absolute_difference_in_changes_between_members_as_percent_of_their_mean_size": 0.8}, "r²SCAN-D4 against ωB97M-V": {"on_each_member's_sign": {"agree": 4, "disagree": 0}, "on_each_pair's_order": {"agree": 6, "disagree": 0}, "mean_difference": -0.165, "mean_absolute_difference_as_percent_of_the_mean_size": 1.5, "mean_absolute_difference_in_changes_between_members_as_percent_of_their_mean_size": 1.5}, "B2GP-PLYP-D3(BJ) against ωB97M-V": {"on_each_member's_sign": {"agree": 4, "disagree": 0}, "on_each_pair's_order": {"agree": 6, "disagree": 0}, "mean_difference": -0.0225, "mean_absolute_difference_as_percent_of_the_mean_size": 0.2, "mean_absolute_difference_in_changes_between_members_as_percent_of_their_mean_size": 1.1}, "CCSD(T) against ωB97M-V": {"on_each_member's_sign": {"agree": 4, "disagree": 0}, "on_each_pair's_order": {"agree": 6, "disagree": 0}, "mean_difference": 0.0725, "mean_absolute_difference_as_percent_of_the_mean_size": 0.6, "mean_absolute_difference_in_changes_between_members_as_percent_of_their_mean_size": 1.1}}}, {"quantity": "the threshold at 0 K of dissociative attachment, with the electron on what remains, in eV", "methods_and_checks": ["A threshold is the least energy that an electron has to bring for the parts at rest, with no barrier or resonance calculated, and a negative one means that the step gives out energy. Single points in PySCF, in a triple-zeta basis with diffuse functions (quadruple zeta for CCSD(T)), on ωB97X-D3(BJ) structures, with a shared spin–orbit shift and, unless the value is vertical, zero-point energy. A member may never have been made. Each ion has the lowest form that any start reached. Other isomers weren't searched for, and may lie lower. Thresholds of attachment aren't checked against measurements."], "members": [{"member": "e⁻ + SnF3(NH2) → SnF3⁻ + NH2", "ωB97M-V": -1.04, "PBE0-D3(BJ)": -1.04, "r²SCAN-D4": -1.12, "B2GP-PLYP-D3(BJ)": -1.1, "CCSD(T)": -0.96}, {"member": "e⁻ + SnF2(NH2)2 → SnF2(NH2)⁻ + NH2", "ωB97M-V": -0.15, "PBE0-D3(BJ)": -0.15, "r²SCAN-D4": -0.26, "B2GP-PLYP-D3(BJ)": -0.2, "CCSD(T)": -0.09}, {"member": "e⁻ + SnF(NH2)3 → SnF(NH2)2⁻ + NH2", "ωB97M-V": 0.54, "PBE0-D3(BJ)": 0.52, "r²SCAN-D4": 0.39, "B2GP-PLYP-D3(BJ)": 0.48, "CCSD(T)": 0.56}, {"member": "e⁻ + Sn(NH2)4 → Sn(NH2)3⁻ + NH2", "ωB97M-V": 1.14, "PBE0-D3(BJ)": 1.1, "r²SCAN-D4": 0.94, "B2GP-PLYP-D3(BJ)": 1.09, "CCSD(T)": 1.13}], "agreement": {"margin": 0.05, "all methods": {"on_each_member's_sign": {"agree": 4, "disagree": 0}, "on_each_pair's_order": {"agree": 6, "disagree": 0}}, "PBE0-D3(BJ) against ωB97M-V": {"on_each_member's_sign": {"agree": 4, "disagree": 0}, "on_each_pair's_order": {"agree": 6, "disagree": 0}, "mean_difference": -0.015, "mean_absolute_difference_as_percent_of_the_mean_size": 2.1, "mean_absolute_difference_in_changes_between_members_as_percent_of_their_mean_size": 1.9}, "r²SCAN-D4 against ωB97M-V": {"on_each_member's_sign": {"agree": 4, "disagree": 0}, "on_each_pair's_order": {"agree": 6, "disagree": 0}, "mean_difference": -0.135, "mean_absolute_difference_as_percent_of_the_mean_size": 18.8, "mean_absolute_difference_in_changes_between_members_as_percent_of_their_mean_size": 5.5}, "B2GP-PLYP-D3(BJ) against ωB97M-V": {"on_each_member's_sign": {"agree": 4, "disagree": 0}, "on_each_pair's_order": {"agree": 6, "disagree": 0}, "mean_difference": -0.055, "mean_absolute_difference_as_percent_of_the_mean_size": 7.7, "mean_absolute_difference_in_changes_between_members_as_percent_of_their_mean_size": 0.6}, "CCSD(T) against ωB97M-V": {"on_each_member's_sign": {"agree": 4, "disagree": 0}, "on_each_pair's_order": {"agree": 6, "disagree": 0}, "mean_difference": 0.0375, "mean_absolute_difference_as_percent_of_the_mean_size": 5.9, "mean_absolute_difference_in_changes_between_members_as_percent_of_their_mean_size": 4.3}}}]}